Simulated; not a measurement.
{"formula": "Ba2Rh3", "space_group": "P-3m1", "property": "orbital make-up of the electronic states", "method": {"name": "r²SCAN+rVV10, with Löwdin's projections of the states", "program": "our DFT code", "known_error": "In our tests on 61 crystals, our DFT code and VASP agreed within 0.05 eV on a centre and 1 point on a share nine times in ten, but another choice of orbitals often changes a share by 10 to 60% of itself, and typically moves a centre by 0.1 eV, or by 0.3 for an early metal's d and 0.7 for a metal's p."}, "notes": ["Our DFT code projects the states on free atoms' orbitals, made orthogonal by Löwdin's method, and our own script averages over energy, so counts and shares are approximate.", "A shell's centre is the mean energy of the middle 80% of its filled states, over all its element's atoms, and its marks are the means around their 10% and 90% points. Its count includes its share of the bonds, so a formally empty shell has one too.", "Energies are from the Fermi level, and states are counted down to −12 eV, or −17 for Ba 5p. A shell may have gaps between its marks, so its centre is a mean and needn't be a level. Weight in a distant band can pull a mark far out, and the centre too.", "Densities of states are of both spins, and are converged to about 5%, except beside narrow peaks and in dips. Those at the Fermi level are averaged over about 0.1 eV, so beside a steep edge they take in its tail.", "The rest of the states lies in shells that aren't named, such as most elements' outer s, or in no orbital, as between the atoms. Most metals' empty p shells aren't projected on, so their neighbours' counts and shares take in part of that weight.", "The empty d shell of Ba is projected on for the shares, and not for the counts.", "The d shell of Ba is wide enough to take in part of the neighbours' states, so its weight at the Fermi level can be too high.", "These states are calculated without spin–orbit coupling, which would split Ba 5p.", "The remaining notes are on the crystal's structure and ground state.", "r²SCAN+rVV10 can give a metal moments that are too large, or that the real one lacks, and can choose the wrong order."], "structure": {"cell": {"a": 4.452, "c": 9.088}, "sites": [["Ba", "2d", "1/3", "2/3", 0.2692], ["Rh", "1a", 0, 0, 0], ["Rh", "2d", "1/3", "2/3", 0.9552]], "relaxed_in": "r²SCAN+rVV10", "starting_structure": "a calculated one from the Alexandria database"}, "values": {"filled_shells": {"Ba 5p": {"electrons_per_atom": 6.0, "centre_eV": -13.87, "lower_mark_eV": -14.0, "upper_mark_eV": -13.7}, "Rh 4d": {"electrons_per_atom": 8.4, "centre_eV": -2.35, "lower_mark_eV": -4.4, "upper_mark_eV": -0.5}}, "states_at_the_fermi_level_per_eV_per_atom": 1.53, "mean_states_per_eV_per_atom_in_ranges_from_the_fermi_level": {"−1.5 to 0 eV": 1.23, "−0.3 to 0 eV": 1.26, "0 to 0.3 eV": 0.9, "0 to 1.5 eV": 0.9}, "shares_at_the_fermi_level_percent": {"Rh 4d": 80, "Ba 5d": 11, "the rest": 8}, "states_at_the_fermi_level_per_eV_per_atom_of_its_element": {"Ba 5d": 0.43, "Rh 4d": 2.05}}, "ground_state": {"method": "r²SCAN+rVV10", "program": "our DFT code", "energy_above_hull_meV_per_atom": 67, "magnetic_order": "ferromagnetic"}, "notes_on_the_results": {"notes": ["Within 1.5 eV of the Fermi level the density of states, per eV and atom and averaged over about 0.1 eV, is highest (1.84) at the lower end of that range. Within 1.5 eV of the Fermi level it is lowest (0.54) at +0.30 eV.", "The remaining notes are on the crystal's structure and ground state.", "The crystal lies 67 meV per atom above another structure of this formula, one from OQMD in space group Cmce."]}, "run_times": {"this_property": ["Our DFT code, r²SCAN+rVV10 single point with density of states, 4 runs (5 atoms, 2,312-point k-mesh for the density of states, spin-polarised): from 21 s (324 k-points) to 71 s (1,176 k-points) on 16 vCPUs, summing to 2.6 min.", "Of these, the runs added for the analysis of the shells (methods run: r²SCAN+rVV10) used 25 vCPU-minutes.", "Of these, the runs added for the analysis of the Fermi level (methods run: r²SCAN+rVV10) used 17 vCPU-minutes.", "A calculation may also rest on runs that weren't added for it."]}}